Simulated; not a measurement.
{"series": "Exchange of hydroxide, oxide or water for C₆H₆O₃, to give Ti(IV) with 1 × maltolate, at a net charge of q", "what_changes": "the net charge q, by protons", "about": "These values are gathered from the members' own records, and the series may have further members that aren't given here. A pair of members is compared in the methods that have both. The methods disagree on it if two put it in opposite orders, each by more than any stated margin, and it's otherwise too close to tell if one is within that margin. Signs are counted likewise. A percentage is null where the mean size is within the margin. Agreement between methods doesn't show that they're right.", "quantities": [{"quantity": "log₁₀ K of exchange, with 12 outer waters", "methods_and_checks": ["Single points in def2-TZVPD and SMD water, with any CCSD(T) in a local approximation (DLPNO) and near its basis limit, on B3LYP-D4's structures and vibrations of the lowest forms that a learned potential proposed, at 25 °C. Any CCSD(T) has ωB97M-V's outer waters. All methods share their arrangements, which scatter by about 6 kJ/mol a solute, so small differences between members may be chance. We found too few measured constants of this sort to check it. As a rough guide, this is the check of our binding constants. Against 553 binding constants that were measured, or follow from measured constants, ωB97M-V's values with 12 outer waters were 2.5 powers of ten off on average (50% of their mean size), with a mean error of +1.8.", "The local approximation can err more for a metal's oxo ions than for other species. On seven such reactions it was within 0.04 eV of canonical CCSD(T) for four, and off by 1.0, 2.2 and 2.3 powers of ten for the rest, the last being for HMnO₄'s pKa with no outer waters, which it puts at −2.0 against the canonical −4.3 (about 50% off)."], "members": [{"member": "q = +2", "note": "[TiO(H₂O)₅]²⁺ + C₆H₆O₃ ⇌ [Ti(C₆H₅O₃)(OH)(H₂O)₃]²⁺ + 2 H₂O.", "ωB97M-V": 5.8, "PBE0-D3(BJ)": 8.2, "r²SCAN-D4": 9.5}, {"member": "q = 0", "note": "[Ti(OH)₄(H₂O)₂] + C₆H₆O₃ ⇌ [Ti(C₆H₅O₃)(OH)₃(H₂O)] + 2 H₂O.", "ωB97M-V": 11.5, "PBE0-D3(BJ)": 12.6, "r²SCAN-D4": 12.6, "CCSD(T)": 12.5}, {"member": "q = −2", "note": "[TiO(OH)₄]²⁻ + C₆H₆O₃ ⇌ [TiO(C₆H₅O₃)(OH)₃]²⁻ + H₂O.", "ωB97M-V": 5.9, "PBE0-D3(BJ)": 5.8, "r²SCAN-D4": 6.7, "CCSD(T)": 7.6}]}, {"quantity": "log₁₀ K of exchange, with no outer waters", "methods_and_checks": ["Single points in def2-TZVPD and SMD water, with any CCSD(T) in a local approximation (DLPNO) and near its basis limit, on B3LYP-D4's structures and vibrations of the lowest forms that a learned potential proposed, at 25 °C. Each species' form was chosen by ωB97M-V, allowing for outer waters, and so needn't be its lowest without them, or in another method. We found too few measured constants of this sort to check it. As a rough guide, this is the check of our binding constants. Against 553 binding constants that were measured, or follow from measured constants, ωB97M-V's values with no outer waters were 9.3 powers of ten off on average (185% of their mean size), with a mean error of +9.3.", "The local approximation can err more for a metal's oxo ions than for other species. On seven such reactions it was within 0.04 eV of canonical CCSD(T) for four, and off by 1.0, 2.2 and 2.3 powers of ten for the rest, the last being for HMnO₄'s pKa with no outer waters, which it puts at −2.0 against the canonical −4.3 (about 50% off)."], "members": [{"member": "q = +2", "note": "[TiO(H₂O)₅]²⁺ + C₆H₆O₃ ⇌ [Ti(C₆H₅O₃)(OH)(H₂O)₃]²⁺ + 2 H₂O.", "ωB97M-V": 3.2, "PBE0-D3(BJ)": 5.0, "r²SCAN-D4": 6.4, "LC-ωPBE-D3(BJ)": 2.5}, {"member": "q = 0", "note": "[Ti(OH)₄(H₂O)₂] + C₆H₆O₃ ⇌ [Ti(C₆H₅O₃)(OH)₃(H₂O)] + 2 H₂O.", "ωB97M-V": 9.8, "PBE0-D3(BJ)": 10.5, "r²SCAN-D4": 10.5, "LC-ωPBE-D3(BJ)": 10.3, "CCSD(T)": 10.9}, {"member": "q = −2", "note": "[TiO(OH)₄]²⁻ + C₆H₆O₃ ⇌ [TiO(C₆H₅O₃)(OH)₃]²⁻ + H₂O.", "ωB97M-V": 5.1, "PBE0-D3(BJ)": 5.2, "r²SCAN-D4": 6.4, "LC-ωPBE-D3(BJ)": 4.9, "CCSD(T)": 6.8}]}, {"quantity": "the product's shortest bond from the centre to that ligand, in Å", "methods_and_checks": ["B3LYP-D4 in C-PCM water, with no outer waters. Each species' form was chosen by ωB97M-V, allowing for outer waters, and so needn't be its lowest without them, or in another method."], "members": [{"member": "q = +2", "note": "In [Ti(C₆H₅O₃)(OH)(H₂O)₃]²⁺.", "B3LYP-D4": 1.876}, {"member": "q = 0", "note": "In [Ti(C₆H₅O₃)(OH)₃(H₂O)].", "B3LYP-D4": 1.988}, {"member": "q = −2", "note": "In [TiO(C₆H₅O₃)(OH)₃]²⁻.", "B3LYP-D4": 2.088}]}]}